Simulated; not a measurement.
{"formula": "BaSnTe2F", "space_group": "P4/nmm", "property": "electric field gradients and quadrupole couplings", "method": {"name": "r²SCAN+rVV10", "program": "dft", "known_error": "In our tests on 74 crystals, 83 quadrupole couplings of various elements lay typically 10% from the measured ones, and within 25% four times in five, though small ones can be far off."}, "notes": ["The gradients are for atoms at rest. Vzz is the tensor's principal value of largest size. A coupling is the size of eQVzz/h, for the isotope's tabulated quadrupole moment Q (Stone, IAEA, INDC(NDS)-0833, 2021). A site's number counts its element's sites in the structure's order.", "Spin–orbit coupling is left out, which can move the gradients at and beside Sn and Te. In our tests it moved some heavy elements' by next to nothing, and Bi's in Bi₂Se₃ by over half."], "caution": "Some of these results are doubtful; see the notes after them.", "structure": {"origin_choice": 2, "cell": {"a": 4.456, "c": 14.656}, "sites": [["Ba", "2c", 0.25, 0.25, 0.0993], ["Sn", "2c", 0.25, 0.25, 0.6012], ["Te", "2c", 0.25, 0.25, 0.3884], ["Te", "2c", 0.25, 0.25, 0.7926], ["F", "2a", 0.75, 0.25, 0]], "relaxed_in": "r²SCAN+rVV10", "starting_structure": "a calculated one from the Alexandria database"}, "values": {"sites": {"Ba": {"Vzz_1e21_V_per_m2": 5.19, "asymmetry": 0.0, "Vzz_axis": "along c", "isotope": "137Ba", "quadrupole_coupling_size_MHz": 29.6, "highest_NQR_line_MHz": 14.8}, "Sn": {"Vzz_1e21_V_per_m2": -15.8, "asymmetry": 0.0}, "Te1": {"Vzz_1e21_V_per_m2": -11.1, "asymmetry": 0.0}, "Te2": {"Vzz_1e21_V_per_m2": 42.2, "asymmetry": 0.0}, "F": {"Vzz_1e21_V_per_m2": 0.19, "asymmetry": 0.0}}}, "ground_state": {"method": "r²SCAN+rVV10", "program": "dft", "energy_above_hull_meV_per_atom": 55, "magnetic_order": "none"}, "notes_on_the_results": {"notes": ["At Sn, Te1, Te2 and F, a coarser mesh of k-points may change the gradient by up to a quarter, or by 0.04 × 10²¹ V/m² where it is small."]}, "run_times": {"this_property": ["r²SCAN+rVV10 single point with electric field gradients, 2 runs (10 atoms): 7 s (588 k-points) and 16 s (1,296 k-points) on 16 vCPUs (AMD EPYC)."]}}